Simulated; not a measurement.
{"material": "amorphous C₇₉H₂₁ at 2.171 g/cm³", "nominal_atomic_percent": {"C": 79.0, "H": 21.0}, "how_its_cells_were_made": "Learned potentials (NEPs) cooled 6 melts of about 114 atoms (starting temperature 4000 K) at 35 to 560 K/ps, at the stated density. Of several coolings of each, the amorphous one of lowest energy was annealed by the learned potential PET-MAD. The amorphous ones were 5 from NEP89. VASP, in r²SCAN+rVV10 without spin, then relaxed each glass's atoms at 0 K. Springs hindered gas molecules from forming while it was hot. The density is an input. So fast a quench leaves far more dangling bonds than a real film has, and the composition may really crystallise or unmix.", "remarks": ["Some of these results are doubtful; see the notes after them."], "cell": "Number 3 of 5. One cell's values scatter about the glass's.", "atoms_in_the_cell": {"C": 90, "H": 24}, "structure": {"method": "A learned potential's quench, last relaxed in r²SCAN+rVV10 by our DFT code.", "cubic_cell_side_angstrom": 9.455, "positions_angstrom": {"C": [[4.65, 8.57, 6.93], [3.93, 7.27, 1.19], [0.5, 2.55, 7.36], [3.92, 5.75, 1.09], [8.0, 7.6, 5.28], [1.89, 5.52, 2.52], [1.87, 1.15, 3.77], [1.53, 2.52, 6.21], [0.86, 1.74, 5.03], [6.97, 0.79, 0.43], [2.5, 8.48, 8.24], [1.42, 6.77, 3.02], [2.72, 2.87, 1.65], [0.09, 6.76, 3.58], [0.97, 4.51, 2.25], [9.0, 6.28, 8.52], [7.02, 6.79, 8.83], [3.67, 3.0, 3.78], [4.05, 0.87, 4.84], [7.7, 6.35, 7.58], [2.19, 7.99, 3.03], [3.52, 5.82, 5.75], [6.99, 3.43, 3.25], [8.11, 3.64, 2.3], [5.77, 6.42, 9.22], [6.52, 3.09, 9.34], [0.37, 2.4, 1.22], [4.94, 0.61, 7.09], [2.63, 0.31, 8.6], [5.7, 2.59, 8.27], [0.07, 0.16, 6.83], [8.16, 7.53, 6.67], [5.77, 4.8, 7.39], [4.68, 1.45, 5.99], [5.28, 4.73, 4.6], [5.08, 5.5, 8.41], [9.24, 8.21, 7.26], [3.19, 1.73, 1.0], [9.32, 4.82, 8.77], [7.15, 5.05, 7.06], [7.65, 2.49, 4.32], [8.43, 2.69, 1.35], [7.32, 2.19, 0.53], [1.65, 9.09, 3.73], [9.19, 7.77, 4.49], [1.11, 4.87, 6.72], [1.36, 3.28, 1.66], [0.4, 0.42, 5.54], [3.86, 5.03, 9.18], [3.36, 5.16, 2.38], [0.57, 8.85, 4.6], [4.55, 8.48, 3.2], [8.65, 5.71, 3.39], [4.83, 5.93, 5.18], [9.09, 2.68, 4.77], [0.02, 1.27, 7.77], [5.04, 8.27, 5.54], [4.57, 1.18, 1.14], [8.07, 4.06, 6.67], [9.06, 4.63, 2.62], [7.25, 1.07, 4.06], [3.25, 1.65, 4.02], [3.13, 4.49, 5.57], [2.18, 1.04, 0.29], [5.23, 6.51, 1.12], [6.95, 6.86, 4.71], [1.95, 3.97, 6.05], [6.45, 4.66, 3.89], [1.46, 6.22, 6.97], [5.36, 1.21, 8.27], [8.18, 7.08, 0.06], [5.35, 3.41, 7.19], [5.66, 7.02, 5.18], [3.46, 3.66, 2.61], [4.43, 8.98, 4.57], [7.94, 2.83, 5.79], [7.33, 5.75, 3.94], [3.55, 7.96, 2.47], [8.12, 0.02, 0.29], [3.24, 7.95, 7.15], [9.24, 0.74, 9.13], [4.8, 2.83, 6.07], [5.47, 0.73, 0.22], [1.57, 7.6, 8.97], [8.32, 8.17, 1.04], [9.44, 4.07, 7.42], [0.63, 7.1, 7.92], [2.77, 6.73, 6.57], [0.83, 1.28, 0.51], [4.27, 3.7, 4.95]], "H": [[6.65, 4.15, 0.05], [3.87, 5.68, 3.17], [7.43, 0.41, 4.91], [5.56, 8.4, 2.81], [2.06, 6.75, 9.44], [9.26, 8.19, 1.59], [3.91, 3.95, 9.35], [5.91, 6.49, 1.97], [3.75, 7.86, 0.31], [0.01, 3.67, 4.53], [3.24, 0.94, 7.99], [0.82, 4.73, 9.28], [2.93, 5.19, 8.63], [5.31, 8.06, 7.64], [1.07, 8.17, 0.29], [7.8, 0.68, 3.19], [6.18, 2.86, 2.79], [6.19, 1.01, 3.82], [7.73, 1.94, 6.37], [4.93, 1.22, 2.16], [8.55, 4.39, 9.4], [7.52, 8.09, 1.78], [1.41, 1.53, 2.87], [2.4, 1.93, 6.53]]}}, "density": {"method": "It's an input.", "g_per_cm3": 2.17}, "pressure": {"method": "The static pressure at that density, in r²SCAN+rVV10 by our DFT code.", "known_error": "It was within 1.5 GPa of VASP's in 19 films. It depends on the quench, and isn't a prediction of a deposited film's stress.", "gpa": 4.4}, "thermal_conductivity": {"method": "Calculated by the harmonic theory of Allen and Feldman, in r²SCAN+rVV10 without spin, by our plane-wave PAW DFT code. That relaxed the cell's atoms again at its volume, to 0.003 eV/Å, and found its force constants by perturbation theory, at 500 eV and the k-point (¼, ¼, ¼). They were interpolated to 4×4×4 wavevectors. The long-ranged forces of the Born charges are left out in this cell, where the filled and empty levels at that k-point, which may be a defect's, lie within 0.5 eV, and the levels there are smeared by 0.05 eV. A mode's diffusivity sums its couplings to the others by the heat flux, and we gave that sum's delta function a Gaussian's standard deviation of 2.8 meV, which is four spacings of the lower half of the modes. The modes have Bose–Einstein statistics, and the structure is frozen at every temperature. Anharmonicity, the long free paths of sound waves, any electrons' heat and a film's interfaces are left out.", "known_error": "It failed its check, and can read far too low. For 17 films of silicon nitride, silicon and carbon at room temperature, it gave a median 0.7 of the measured value, and 0.4 to 1.0 for eight in ten. It told them apart no better than one constant does. Hydrogenated silicon came out at a third of the measured value, and a bulk diamond-like carbon at under a tenth. Three carbon films read 0.8 to 1.5 at room temperature, and 0.4 to 0.9 at 100 K.", "cautions": ["Some of these results are doubtful; see the notes after them."], "at_300_k_w_per_m_k": 1.57, "along_x_y_and_z_at_300_k_w_per_m_k": [1.66, 1.92, 1.14], "by_temperature_w_per_m_k": {"100 K": 0.42, "150 K": 0.743, "200 K": 1.06, "250 K": 1.33, "300 K": 1.57, "400 K": 1.93, "500 K": 2.17, "600 K": 2.34}, "notes_on_the_results": {"cautions": ["In this cell, halving or doubling the Gaussian changes the value at 100 K by 19%."]}}, "notes_on_the_results": {"remarks": ["1 of the 6 melts ended with crystallites or stacked layers, and is left out."]}, "run_times": ["r²SCAN+rVV10 relaxation, perturbation theory and Allen–Feldman sums in our DFT code (114 atoms): 363 s on 16 vCPUs (AMD EPYC)."]}